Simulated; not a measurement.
{"formula": "Fe2BP3O12", "space_group": "P6_3/m", "property": "relaxed structure and ground state", "method": {"name": "r²SCAN0", "program": "dft", "in_general": "The crystal is relaxed with density functional theory in a plane-wave PAW code, using r²SCAN0, a hybrid of r²SCAN with a quarter of exact exchange, with spin. DFT starts from a learned potential's guess (PET-MAD or PET-OMat) where that lies near the starting structure, and from the starting structure too where the guess goes far. A few collinear magnetic orders are tried wherever a moment survives, and the relaxation keeps the starting symmetry unless such an order lowers it. All this is at 0 K, for perfectly ordered crystals, without zero-point energy, spin–orbit coupling, a Hubbard U or long-range dispersion forces. Here r²SCAN relaxes each crystal first and searches its magnetic orders. r²SCAN0 then relaxes it again on a coarser k-mesh, and its energy is corrected to the usual mesh by the change that r²SCAN shows between the two. In HSE06, where we tested it, that leaves an error of about 2 meV per atom in an insulator, and up to 20 in a metal. Where both functionals give a crystal no moments and a gap of over 0.15 eV, and r²SCAN shows that the coarser mesh displaces its structure, that is corrected in the same way."}, "structure": {"cell": {"a": 8.013, "c": 7.386}, "sites": [["Fe", "4f", "1/3", "2/3", 0.0484], ["B", "2a", 0, 0, 0.25], ["P", "6h", 0.3604, 0.0444, 0.25], ["O", "6h", 0.0544, 0.1889, 0.25], ["O", "6h", 0.1275, 0.5208, 0.25], ["O", "12i", 0.1618, 0.7263, 0.5801]], "relaxed_in": "r²SCAN0", "starting_structure": "a measured one from the Crystallography Open Database", "before_relaxation": {"space_group": "P6_3/m", "cell": {"a": 8.031, "c": 7.409}, "sites": [["Fe", "4f", "1/3", "2/3", 0.0481], ["B", "2a", 0, 0, 0.25], ["P", "6h", 0.3604, 0.045, 0.25], ["O", "6h", 0.0571, 0.1904, 0.25], ["O", "6h", 0.1263, 0.5214, 0.25], ["O", "12i", 0.1624, 0.7282, 0.5797]]}}, "values": {"volume_Å3_per_atom": 11.41, "density_g_per_cm3": 3.29, "formation_energy_eV_per_atom": -2.416, "band_gap_eV": 5.65, "least_direct_gap_eV": 5.69, "magnetic_order": "antiferromagnetic", "net_spin_moment_μB_per_formula_unit": 0.0, "largest_atomic_spin_moment_μB": 4.11}, "measured": ["Measured at an unlisted temperature: a = 8.031 Å and c = 7.409 Å (Zhang et al., Journal of Solid State Chemistry, 2010; COD 1563586). The relaxed volume is 0.8% smaller. In the measured cell, the relaxed fractional coordinates put every atom within 0.02 Å of its measured place."], "notes_on_the_results": {"notes": ["Relaxed Fe₂BP₃O₁₂: space group P6_3/m, 36 atoms in the primitive cell, 11.41 Å³ per atom, 3.29 g/cm³", "Neighbours: Fe has 6 O (3 at 1.92 and 3 at 2.09 Å) [FeO₆ octahedron, angles 75 to 98°]. B has 3 O at 1.35 Å. P has 4 O (2 at 1.50, 1 at 1.53 and 1 at 1.57 Å). O1 has 1 B at 1.35 Å and 1 P at 1.57 Å (B–O–P 138°). O2 has 1 P at 1.53 Å and 2 Fe at 2.09 Å. O3 has 1 P at 1.50 Å and 1 Fe at 1.92 Å (P–O–Fe 143°). The shortest Fe–Fe distance is 2.98 Å.", "Formation energy: −2.416 eV per atom, from ferromagnetic bcc Fe (space group Im-3m), α-rhombohedral B (space group R-3m), black P (space group Cmce; measured enthalpies usually start from red P or else from white P, which lies higher) and O₂ molecules.", "Magnetism: antiferromagnetic, with no net moment. Spins are opposed in all of the Fe–Fe pairs at 2.98 Å. The spins form alternating (111) layers, 1.8 Å apart. The moments within atomic spheres, whose radii are about 0.4 of each atom's shortest bond and so grow with it, are Fe ±4.11, O3 ±0.08 μB. r²SCAN searched the magnetic orders from 12 collinear starts, and its best with opposed spins was then relaxed in r²SCAN0, as were parallel spins. In r²SCAN0 it lies 2.9 meV per Fe below them. In r²SCAN itself, the best order with opposed spins lies 19.8 meV per Fe below parallel spins.", "r²SCAN had relaxed the crystal to 11.54 Å³ per atom.", "Band gap (r²SCAN0): 5.65 eV, indirect, from L to Γ. The least direct gap is 5.69 eV, at A. On this structure r²SCAN's gap is 2.29 eV, and its least direct gap is 2.32 eV."]}, "run_times": {"this_calculation": ["The learned potential PET-OMat, first guess at the structure, which DFT may not use (36 atoms): 12 s on 4 vCPUs (AMD EPYC).", "r²SCAN single point, 6 runs (36 atoms, 3×3×3 k-mesh): from 12 s (light settings) to 34 s (spin-polarised, light settings) on 4 vCPUs, summing to 2.4 min.", "r²SCAN single point, 15 runs (spin-polarised): from 5 s (36 atoms, 3×3×3 k-mesh, light settings) to 38 s (72 atoms, 32 k-points, light settings) on 16 vCPUs, summing to 4.8 min.", "r²SCAN relaxation, 2 runs (36 atoms, 3×3×3 k-mesh, spin-polarised): 10 s (5 steps) and 46 s (7 steps) on 16 vCPUs.", "r²SCAN0 single point, 2 runs (36 atoms, 3×3×3 k-mesh, spin-polarised): 68 to 79 s each on 16 vCPUs (AMD EPYC).", "PBEsol+U single point, 2 runs (36 atoms, 2×2×2 k-mesh, spin-polarised): 17 s each on 4 vCPUs (AMD EPYC).", "r²SCAN0 single point, 2 runs (36 atoms, 3×3×3 k-mesh, spin-polarised): 2.4 to 6.0 min each on 16 vCPUs (AMD EPYC).", "r²SCAN0 relaxation, 2 runs (36 atoms, 3×3×3 k-mesh, spin-polarised, 6 steps): 4.4 to 6.1 min each on 16 vCPUs.", "r²SCAN single point with band energies, 2 runs (36 atoms, 5×5×5 k-mesh, spin-polarised): 41 s (bands at 52 k-points) and 63 s (bands at 39 k-points) on 16 vCPUs (Intel Xeon).", "r²SCAN0 single point with band energies (36 atoms, 3×3×3 k-mesh, bands at 2 k-points, spin-polarised): 2.7 min on 16 vCPUs (Intel Xeon).", "Together these used 8.6 vCPU-hours."]}}